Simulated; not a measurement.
{"formula": "C17H23Cl2N3O2Zn", "space_group": "P1", "property": "orbital make-up of the electronic states", "method": {"name": "r²SCAN+rVV10, with Löwdin's projections of the states", "program": "our DFT code", "known_error": "In our tests on 61 crystals, our DFT code and VASP agreed within 0.05 eV on a centre and 1 point on a share nine times in ten, but another choice of orbitals often changes a share by 10 to 60% of itself, and typically moves a centre by 0.1 eV, or by 0.3 for an early metal's d and 0.7 for a metal's p."}, "notes": ["Our DFT code projects the states on free atoms' orbitals, made orthogonal by Löwdin's method, and our own script averages over energy, so counts and shares are approximate.", "A shell's centre is the mean energy of the middle 80% of its filled states, over all its element's atoms, and its marks are the means around their 10% and 90% points. Its count includes its share of the bonds, so a formally empty shell has one too.", "In our tests against measurement (in arXiv:1505.05245 and arXiv:2007.11150), r²SCAN put the d states of Zn and Cd 1.6 to 3.2 eV too high.", "Energies are from the valence-band top, and states are counted down to −12 eV, or −17 for Zn 3d. A shell may have gaps between its marks, so its centre is a mean and needn't be a level. Weight in a distant band can pull a mark far out, and the centre too.", "The shares of the highest filled and the lowest empty state are means over any states that are degenerate with them. Those within 0.3 eV can differ, since a flatter band nearby can outweigh that state.", "The rest of the states lies in shells that aren't named, such as most elements' outer s, or in no orbital, as between the atoms. Most metals' empty p shells aren't projected on, so their neighbours' counts and shares take in part of that weight.", "The remaining notes are on the crystal's structure and ground state.", "In a crystal of molecules, the gap in r²SCAN+rVV10 was typically 35 to 45% narrower than by G₀W₀ in our tests."], "caution": "Some of these results are doubtful; see the notes after them.", "values": {"filled_shells": {"N 2p": {"electrons_per_atom": 3.7, "centre_eV": -3.85, "lower_mark_eV": -9.0, "upper_mark_eV": -0.4}, "H 1s": {"electrons_per_atom": 0.7, "centre_eV": -4.8, "lower_mark_eV": -10.6, "upper_mark_eV": -1.7}, "Zn 3d": {"electrons_per_atom": 10.0, "centre_eV": -4.45, "lower_mark_eV": -5.0, "upper_mark_eV": -3.0}, "C 2p": {"electrons_per_atom": 2.8, "centre_eV": -4.51, "lower_mark_eV": -9.2, "upper_mark_eV": -1.6}, "O 2p": {"electrons_per_atom": 4.3, "centre_eV": -4.63, "lower_mark_eV": -8.9, "upper_mark_eV": -0.8}, "Cl 3p": {"electrons_per_atom": 5.7, "centre_eV": -0.73, "lower_mark_eV": -2.8, "upper_mark_eV": -0.2}}, "shares_within_0.3_eV_of_the_valence_band_top_percent": {"Cl 3p": 53, "C 2p": 16, "N 2p": 14, "O 2p": 9, "H 1s": 5, "Zn 3d": 2, "the rest": 2}, "shares_within_0.3_eV_of_the_conduction_band_bottom_percent": {"C 2p": 53, "N 2p": 37, "O 2p": 4, "H 1s": 1, "Cl 3p": 1, "the rest": 4}, "shares_of_the_highest_filled_state_percent": {"Cl 3p": 43, "C 2p": 22, "N 2p": 17, "O 2p": 10, "H 1s": 7, "the rest": 1}, "shares_of_the_lowest_empty_state_percent": {"C 2p": 52, "N 2p": 37, "O 2p": 4, "H 1s": 2, "Cl 3p": 1, "the rest": 4}}, "structure": {"cell": {"a": 7.337, "b": 8.311, "c": 8.531, "alpha": 113.54, "beta": 97.68, "gamma": 101.83}, "sites": [["N", "1a", 0, 0, 0], ["N", "1a", 0.1818, 0.7454, 0.882], ["N", "1a", 0.4445, 0.8314, 0.7201], ["H", "1a", 0.0642, 0.5586, 0.4627], ["H", "1a", 0.0383, 0.277, 0.8865], ["H", "1a", 0.1127, 0.179, 0.4364], ["H", "1a", 0.1407, 0.363, 0.1897], ["H", "1a", 0.2576, 0.1487, 0.2825], ["H", "1a", 0.3016, 0.3628, 0.4609], ["H", "1a", 0.2596, 0.777, 0.3887], ["H", "1a", 0.3184, 0.3607, 0.7743], ["H", "1a", 0.3785, 0.7978, 0.2279], ["H", "1a", 0.3918, 0.6219, 0.29], ["H", "1a", 0.4467, 0.1164, 0.6123], ["H", "1a", 0.5405, 0.1308, 0.4376], ["H", "1a", 0.6046, 0.5721, 0.4543], ["H", "1a", 0.6178, 0.9846, 0.1121], ["H", "1a", 0.6934, 0.8815, 0.426], ["H", "1a", 0.6986, 0.1883, 0.6401], ["H", "1a", 0.7268, 0.9639, 0.7389], ["H", "1a", 0.8085, 0.6858, 0.6369], ["H", "1a", 0.7945, 0.0687, 0.3129], ["H", "1a", 0.8198, 0.1728, 0.0239], ["H", "1a", 0.8759, 0.3743, 0.4409], ["H", "1a", 0.8583, 0.467, 0.2877], ["H", "1a", 0.8522, 0.505, 1.004], ["Zn", "1a", 0.2451, 0.9847, 0.8477], ["C", "1a", 0.0343, 0.7036, 0.9485], ["C", "1a", 0.0546, 0.2974, 0.2548], ["C", "1a", 0.0789, 0.4108, 0.8888], ["C", "1a", 0.1878, 0.2431, 0.3645], ["C", "1a", 0.2356, 0.4556, 0.8235], ["C", "1a", 0.2805, 0.6246, 0.8205], ["C", "1a", 0.3887, 0.7644, 0.34], ["C", "1a", 0.4304, 0.6869, 0.7432], ["C", "1a", 0.5638, 0.0945, 0.5469], ["C", "1a", 0.5684, 0.896, 0.482], ["C", "1a", 0.6078, 0.851, 0.6385], ["C", "1a", 0.6568, 0.6688, 0.5936], ["C", "1a", 0.7691, 0.0124, 0.1702], ["C", "1a", 0.9042, 0.1287, 0.1065], ["C", "1a", 0.9576, 0.4316, 0.3674], ["C", "1a", 0.9475, 0.8533, 0.0181], ["C", "1a", 0.9755, 0.5355, 0.9528], ["O", "1a", 0.5518, 0.5879, 0.6916], ["O", "1a", 0.8168, 0.8383, 0.1098], ["Cl", "1a", 0.0627, 0.9698, 0.6077], ["Cl", "1a", 0.4638, 0.246, 0.0389]], "relaxed_in": "r²SCAN+rVV10", "starting_structure": "a measured one from the Crystallography Open Database"}, "ground_state": {"method": "r²SCAN+rVV10", "program": "our DFT code", "energy_above_hull_meV_per_atom": 170, "magnetic_order": "none"}, "notes_on_the_results": {"notes": ["What a shell has below the lowest energy that is counted, as in the 2s bands of N, O and F, is left out, so its count can be short. That limit may run through a band here, so the marks and centres of H 1s may depend on it.", "The remaining notes are on the crystal's structure and ground state.", "Its volume ends 6% smaller than in the measured structure from which it began. The calculation leaves out thermal and zero-point expansion."]}, "run_times": {"this_property": ["Our DFT code, r²SCAN+rVV10 single point with density of states (48 atoms, 4×4×4 k-mesh, 8×8×8 k-mesh for the density of states): 3.3 min on 16 vCPUs (AMD EPYC)."]}}